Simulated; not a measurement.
{"formula": "BaMn2O4(O2)2", "space_group": "Fddd", "property": "altermagnetism and spin splitting", "method": {"name": "r²SCAN", "program": "dft", "known_error": "Its classing of a given order agreed with a second analysis for all 137 antiferromagnets in our tests, so it is as sure as the calculated order and structure."}, "notes": ["The remaining notes are on the crystal's structure and ground state.", "r²SCAN can choose the wrong magnetic order, or give one to a crystal that really has none."], "caution": "The crystal's structure or ground state is in some doubt; see the notes after the results.", "values": {"is_altermagnet": false, "largest_spin_moment_within_a_sphere_μB": 2.22}, "structure": {"origin_choice": 2, "cell": {"a": 5.327, "b": 14.167, "c": 15.655}, "sites": [["Ba", "8a", 0.125, 0.125, 0.125], ["Mn", "16f", 0.125, 0.379, 0.125], ["O", "32h", 0.0021, 0.1215, 0.4916], ["O", "32h", 0.1189, 0.0387, 0.8998]], "relaxed_in": "r²SCAN", "starting_structure": "a calculated one from the Open Quantum Materials Database"}, "ground_state": {"method": "r²SCAN", "program": "dft", "energy_above_hull_meV_per_atom": 161, "magnetic_order": "antiferromagnetic"}, "notes_on_the_results": {"notes": ["In the calculated order, spins are opposed in all of the Mn–Mn pairs at 2.67 Å. The real crystal's pattern can be another.", "It isn't an altermagnet, since a translation takes one spin's atoms to the other's, which makes the two spins' bands the same at every k-point. None of the orders that were searched is one.", "The remaining notes are on the crystal's structure and ground state.", "Another structure of this formula, one from the Materials Project in space group Fddd too but with its atoms arranged differently, lies 34 meV per atom below the crystal.", "In its magnetic order, a distortion strains the crystal by up to 0.2% and shifts atoms by up to 0.07 Å, which is averaged out in the structure that is given.", "Without a U, the gap in r²SCAN of a compound with moments on an open d shell can be several times too narrow."]}}